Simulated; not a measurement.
{"formula": "Ag2SO3", "space_group": "P2_1/c", "property": "point defect", "of": {"defect": "interstitial O"}, "method": {"name": "HSE06 supercell at one k-point, with the atoms held where r²SCAN left them after a search in PBEsol, and corrected for its size", "program": "VASP 6.6.1, with our DFT code for the band gap and the permittivities, and pydefect 0.10.1 for the correction"}, "notes": ["Charges from +2 to −2 were calculated, in a supercell of 96 atoms whose images lie 12.2 Å apart. There, at one mean-value k-point, away from Γ, VASP relaxed 20 defect structures with PBEsol, and then, with r²SCAN, the best at each charge that the defect held. A relaxation stops, often at its first step in the second functional, once it is predicted to gain under 4 meV more in the first or 8 meV in the second, and that gain is counted. One that runs out of steps may have up to 50 meV left. The size correction (after Kumagai and Oba) uses a static permittivity of 8.4 to 11.1 by axis.", "Each charge's spin was chosen at a k-point that splits degenerate levels, and in PBEsol unless another came close there, so a higher one may be the true one. Only its likeliest places were calculated, so a lower one may have been missed. Only the nearest neighbours are listed, so longer bonds may be left out.", "The remaining notes are on the crystal's structure and ground state.", "r²SCAN puts Cu's and Ag's filled d levels too high, so such a compound's gap is typically 0.8 to 1.5 eV too narrow, and can close."], "caution": "Some of these results are doubtful; see the notes after them.", "values": {"host_band_gap_eV": 3.51, "stable_charges": null, "transition_levels": [{"charges": "0/-1", "above_valence_band_eV": null, "below_conduction_band_eV": null}]}, "structure": {"cell": {"a": 4.603, "b": 8.01, "c": 10.276, "beta": 111.88}, "sites": [["Ag", "4e", 0.069, 0.0217, 0.2027], ["Ag", "4e", 0.3652, 0.1129, 0.5641], ["S", "4e", 0.313, 0.7076, 0.6201], ["O", "4e", 0.1644, 0.6238, 0.1281], ["O", "4e", 0.3086, 0.6944, 0.4721], ["O", "4e", 0.3462, 0.2196, 0.784]], "relaxed_in": "r²SCAN", "starting_structure": "a measured one from the Crystallography Open Database"}, "ground_state": {"method": "r²SCAN", "program": "our DFT code", "energy_above_hull_meV_per_atom": 97, "magnetic_order": "none"}, "notes_on_the_results": {"notes": ["VASP then ran HSE06 on five of the defect's structures and on the perfect cell, with the atoms held. Those are the states that were stable in r²SCAN or might become so, and the hybrid hasn't tested any other charge. The valence-band top is the perfect cell's highest level, moved by r²SCAN's step from its k-point to the true top, and the gap of 3.5 eV is HSE06's by our DFT code.", "The study in r²SCAN has these doubts. At a charge of −1, but for the move of the conduction-band bottom to HSE06's, electrons are bound hardly more deeply than in the perfect crystal, if at all, and may lie on the host. So that charge isn't counted. Whether a charge more negative than 0 is stable isn't known, since that turns on an energy that this method can't give. The hybrid ran only on its structures, so a level beside a charge of −1 isn't settled here either.", "As the Fermi level rises through the gap, the defect's charge seems to go from 0 to −1. (0/−1) isn't settled, and came out 3.15 eV above the valence-band top and 0.36 eV below the conduction-band bottom. No positive state was found to be stable in the gap (though the crossing (+1/0) lies only 0.09 eV inside the valence band).", "Counting from the valence-band top, the study from r²SCAN's energies, in the same gap, has (0/−1) at 3.02 eV. Not all of that study's levels are settled.", "At a charge of −1, with one unpaired electron and 48% of the atoms' spin on three Ag, it has 1 S at 1.45 Å. At a charge of 0, it has 1 S at 1.45 Å.", "HSE06 often makes so wide a gap too narrow, by a few tenths of an eV or, in the widest, by over 2 eV, so levels may lie further from one edge or both than is given, and one just inside the true gap may be missed."], "on_the_method": {"known_error": "This sort of defect wasn't checked systematically, but donors' levels deeper than 0.1 eV were 0.3 eV from measured ones on average, and anion vacancies' 0.5 eV."}}, "run_times": {"this_property": ["Our DFT code, r²SCAN single point (24 atoms, 36 k-points): 14 s on 4 vCPUs (AMD EPYC).", "Our DFT code, HSE06 single point with band energies (24 atoms, 45 k-points, bands at 3 k-points): 5.0 min on 16 vCPUs (AMD EPYC).", "Our DFT code, r²SCAN single point with band energies (24 atoms, 64 k-points, bands at 4 k-points): 10 s on 16 vCPUs (AMD EPYC).", "Our DFT code, r²SCAN DFPT Γ-point phonons, permittivity and Born charges with their ground state (24 atoms, 54 k-points, further k-points of its own for the field's response): 6 s on one H100 GPU.", "pydefect, finite-size charge corrections, 28 runs: 2 to 5 s each on 4 vCPUs, summing to 74 s.", "Its runs, timed or not, include those on the perfect crystal, and the semilocal search for the defect's structures."]}}